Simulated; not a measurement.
{"material": "P6₃/mmc Ti₂GaN(0001) on Cmcm TiSi₂(010)", "family": "joints between two conductors", "design": {"substrate": "TiSi2 Cmcm", "film": "Ti2GaN", "fit": 1}, "method": "One abrupt interface between two stoichiometric slabs in vacuum, at 0 K, with the film strained to the substrate. Indices are on the axes of each space group's standard setting. Each crystal was relaxed beforehand in r²SCAN+rVV10 in VASP. The learned potential PET-MAD ranked its faces and endings, and with D3 chose the arrangement, and but for magnetic metals and some other magnets set the film's thinning and inner displacements and each slab's far face, which DFT holds as they are. r²SCAN+rVV10 in our DFT code (PAW, 480 eV, dipole correction) relaxed up to 6 Å on each side of the interface, and the same atoms of each slab alone, for up to three pairs of endings. The values are those of the pair with the highest work of separation less the cost of its two cuts, which is the potential's less what the bare slabs gain in DFT.", "check_against_measurements": {"summary": "The works were compared with published values for 30 pairs. The 6 pairs of solid elements, whose values rest on estimated surface energies, were 0.27 J/m² off (root mean square), but the 24 of a metal on a carbide, nitride or boride, mostly measured as liquid drops and then raised by 28% (the median by which the solid metals' calculated surface energies exceed their liquids' measured surface tensions), were 1.3 J/m² too high on average, and their differences hardly beat predicting none (1.15 against 1.26 J/m²). The work functions of 41 faces, nearly all of elements, were 0.31 eV off, and 0.11 eV too low on average. Works between other compounds, and the distance, are unchecked. About a fifth of the library was added after this comparison: most of its magnets, ordered alloys and semimetals, every crystal of over 24 atoms, and those with Pr, Nd or a noble gas.", "properties": {"work of separation": {"bar": "missed, with an error in a change of 1.18 J/m², against a bar of 0.45 and 1.44 for predicting no change", "least_change_taken_as_resolved": "1.45 J/m²"}, "contact potential": {"bar": "missed, with an error in a change of 0.41 eV, against a bar of 0.30 and 0.82 for predicting no change", "least_change_taken_as_resolved": "0.45 eV"}}}, "warnings": ["Nothing tests how far the two crystals would react in time, or whether this interface could be grown. Other faces, endings or oxygen contents can give very different values."], "substrate": {"formula": "TiSi2", "space_group": "Cmcm", "lattice_lengths_A": [3.522, 13.501, 3.563], "face": "(010)", "cells_in_the_ending": 1, "outer_planes_before_relaxing": "Si₂, Ti at 2.0 Å, Si at 2.6 Å", "on_the_relaxed_bare_face": "each element's outermost atom lies at a depth of 0.0 Å for Si and 2.1 Å for Ti", "bare_work_function_eV": 5.29}, "film": {"formula": "Ti2GaN", "space_group": "P6_3/mmc", "lattice_lengths_A": [2.993, 2.993, 13.243], "face": "(0001)", "cells_in_the_ending": 1, "outer_planes_before_relaxing": "Ti, N at 1.2 Å, Ti at 2.3 Å", "on_the_relaxed_bare_face": "each element's outermost atom lies at a depth of 0.0 Å for Ti, 1.1 Å for N and 4.5 Å for Ga", "note": "The lattice lengths are the unstrained crystal's, and the bare levels the strained film's.", "bare_work_function_eV": 4.84}, "fit": "5 cells of Ti₂GaN(0001) on 3 of TiSi₂(010), with [1-100] along [10-1], in 37.7 Å² and 76 atoms; the film is strained by +0.5% and −3.4% in the plane and +0.9% along its normal", "values": {"work_of_separation_J_per_m2": 5.24, "shortest_distance_across_A": 2.56, "contact_potential_eV": -0.45}, "standard_errors": {"work_of_separation_J_per_m2": 0.21, "contact_potential_eV": 0.52, "shortest_distance_across_A": 0.06}, "definitions": {"work_of_separation_J_per_m2": "The energy to part the interface into two relaxed slabs, with the film still strained.", "shortest_distance_across_A": "The shortest distance between an atom of the substrate and one of the film.", "contact_potential_eV": "The film's work function less the substrate's, on the bare faces that join.", "standard_errors": "Rough allowances for tied endings, a field in a slab, charge in r²SCAN's bands or a semimetal's gap on the k-mesh. They aren't statistical, and leave out the method's own error."}, "search": ["the learned potential PET-MAD, with D3's dispersion, relaxed 48 placings of 6 pairs of endings, and has a work of separation of 5.74 J/m² for this one", "TiSi₂ ends, before relaxing and in one cell of its face, in Si₂, Ti at 2.0 Å, Si at 2.6 Å", "Ti₂GaN ends, before relaxing and in one cell of its face, in Ti, N at 1.2 Å, Ti at 2.3 Å"], "other_endings": ["in the same DFT with TiSi₂ ending in Si, Ti at 0.6 Å, Si₂ at 2.6 Å, which ranks 0.31 J/m² behind: contact potential +0.60 eV and work of separation 4.81 J/m², with a bare work function of 4.25 eV for TiSi₂ and Ti–Si nearest across (its joined cell's furthest atom, of Si, moved 0.12 Å)", "in the same DFT with TiSi₂ ending in Ti, Si at 0.6 Å, Si at 2.2 Å, Ti at 2.8 Å, which ranks 1.05 J/m² behind: contact potential +1.01 eV and work of separation 4.19 J/m², with a bare work function of 3.84 eV for TiSi₂ and Ti–Si nearest across (its joined cell's furthest atom, of Si, moved 0.68 Å)", "another pair of endings ties with the first, in this ranking or in the potential's alone, so its values could have come first"], "bonding": "shortest distance across 2.56 Å (Ti–Si, the film's atom first); contacts within 1.17 times their covalent radii and 0.7 Å of both atoms' shortest: Ti–Si 42.5 per nm² at 2.56–2.94 Å", "structure": {"cell_A": [[3.522, 3.563, 0.0], [-7.045, 3.563, 0.0], [0.0, 0.0, 38.4]], "symbols": "Ti Si Si Ti Si Si Ti Si Si Ti Si Si Ti Si Si Ti Si Si Ti Si Si Ti Si Si Ti Si Si Ti Si Si Ti Si Si Ti Si Si Ga Ti N Ti Ga Ti N Ti Ga Ti N Ti Ga Ti N Ti Ga Ti N Ti Ga Ti N Ti Ga Ti N Ti Ga Ti N Ti Ga Ti N Ti Ga Ti N Ti", "substrate_atoms": 36, "positions_from_the_learned_potential_A": [[-3.53, 4.45, 6.93], [-1.76, 6.24, 7.11], [-1.76, 4.45, 8.84], [-3.52, 6.23, 9.5], [-3.52, 4.45, 11.46], [-1.76, 6.24, 11.47], [-1.76, 4.45, 13.44], [-3.52, 6.23, 14.02], [0.0, 4.45, 15.58], [-5.28, 2.67, 16.32], [-1.7, 4.4, 18.21], [-3.58, 6.3, 18.22], [-0.0, 0.89, 6.93], [1.76, 2.67, 7.11], [-5.28, 4.45, 8.84], [0.0, 2.67, 9.5], [-0.0, 0.89, 11.46], [1.76, 2.67, 11.47], [-5.28, 4.45, 13.44], [0.0, 2.67, 14.01], [-3.52, 4.45, 15.61], [1.78, 2.66, 16.19], [-5.35, 4.52, 18.24], [0.0, 2.68, 18.1], [-0.0, 4.45, 6.93], [-1.76, 2.67, 7.11], [1.76, 4.45, 8.84], [-3.52, 2.67, 9.5], [-0.0, 4.45, 11.46], [-1.76, 2.67, 11.47], [1.76, 4.45, 13.44], [-3.53, 2.68, 14.02], [0.0, 0.89, 15.58], [-1.77, 2.69, 16.19], [-1.75, 0.89, 18.09], [-3.46, 2.6, 18.24], [-2.91, 5.07, 31.47], [-4.55, 5.55, 29.3], [-4.08, 3.89, 28.14], [-2.91, 5.08, 26.96], [-4.55, 5.56, 24.82], [-2.9, 5.09, 22.69], [-4.1, 3.88, 21.53], [-4.56, 5.54, 20.44], [2.03, 3.64, 31.47], [0.38, 4.12, 29.3], [0.85, 2.47, 28.14], [2.02, 3.66, 26.96], [0.38, 4.14, 24.82], [2.01, 3.68, 22.65], [0.83, 2.47, 21.48], [0.32, 4.17, 20.22], [-5.72, 4.36, 31.47], [-0.33, 1.27, 29.3], [-3.38, 6.74, 28.14], [-5.73, 4.37, 26.96], [-0.32, 1.29, 24.82], [-5.73, 4.37, 22.68], [-3.37, 6.74, 21.53], [-0.29, 1.22, 20.23], [-3.61, 2.22, 31.47], [-5.26, 2.7, 29.3], [-1.27, 4.6, 28.14], [-3.61, 2.23, 26.96], [-5.25, 2.71, 24.82], [-3.61, 2.23, 22.68], [-1.26, 4.62, 21.54], [-5.27, 2.69, 20.25], [-0.79, 2.93, 31.47], [-2.44, 3.41, 29.3], [-1.97, 1.75, 28.14], [-0.79, 2.95, 26.96], [-2.43, 3.43, 24.82], [-0.78, 2.94, 22.66], [-1.96, 1.73, 21.48], [-2.45, 3.41, 20.44]], "relaxed_positions_A": [[-3.53, 4.45, 6.93], [-1.76, 6.24, 7.11], [-1.76, 4.45, 8.84], [-3.52, 6.23, 9.5], [-3.52, 4.45, 11.46], [-1.76, 6.24, 11.47], [-1.76, 4.45, 13.44], [-3.52, 6.23, 14.02], [0.0, 4.45, 15.59], [-5.29, 2.67, 16.29], [-1.74, 4.41, 18.22], [-3.57, 6.26, 18.23], [-0.0, 0.89, 6.93], [1.76, 2.67, 7.11], [-5.28, 4.45, 8.84], [0.0, 2.67, 9.5], [0.0, 0.89, 11.46], [1.76, 2.67, 11.47], [-5.28, 4.45, 13.44], [0.0, 2.67, 14.0], [-3.52, 4.45, 15.62], [1.77, 2.67, 16.16], [-5.35, 4.5, 18.26], [-0.01, 2.68, 18.12], [-0.0, 4.45, 6.93], [-1.76, 2.67, 7.11], [1.76, 4.45, 8.84], [-3.52, 2.67, 9.5], [0.0, 4.45, 11.46], [-1.76, 2.67, 11.47], [1.76, 4.45, 13.44], [-3.53, 2.68, 14.02], [-0.0, 0.9, 15.59], [-1.77, 2.68, 16.16], [-1.75, 0.87, 18.12], [-3.47, 2.6, 18.26], [-2.89, 5.09, 31.56], [-4.54, 5.57, 29.39], [-4.06, 3.91, 28.22], [-2.89, 5.11, 27.05], [-4.53, 5.58, 24.9], [-2.9, 5.09, 22.76], [-4.09, 3.88, 21.59], [-4.55, 5.54, 20.48], [2.04, 3.66, 31.56], [0.4, 4.14, 29.39], [0.87, 2.49, 28.22], [2.04, 3.68, 27.05], [0.4, 4.16, 24.9], [2.02, 3.68, 22.7], [0.84, 2.47, 21.54], [0.33, 4.17, 20.28], [-5.71, 4.38, 31.56], [-0.31, 1.29, 29.39], [-3.36, 6.76, 28.22], [-5.71, 4.39, 27.05], [-0.3, 1.31, 24.9], [-5.73, 4.38, 22.73], [-3.36, 6.75, 21.59], [-0.28, 1.22, 20.28], [-3.59, 2.24, 31.56], [-5.24, 2.72, 29.39], [-1.25, 4.62, 28.22], [-3.59, 2.25, 27.05], [-5.23, 2.73, 24.9], [-3.6, 2.23, 22.74], [-1.26, 4.62, 21.59], [-5.27, 2.69, 20.33], [-0.77, 2.95, 31.56], [-2.42, 3.43, 29.39], [-1.95, 1.77, 28.22], [-0.78, 2.97, 27.05], [-2.42, 3.45, 24.9], [-0.77, 2.95, 22.7], [-1.96, 1.75, 21.54], [-2.45, 3.42, 20.48]], "largest_force_eV_per_A": 0.042}, "run_times": ["structure search with the learned potential PET-MAD and D3 (76 atoms): 141 s on 16 vCPUs (AMD EPYC).", "r²SCAN+rVV10 relaxation of a slab in our DFT code, 7 runs (36 to 76 atoms): 47 to 168 s each on 16 vCPUs (Intel Xeon).", "r²SCAN+rVV10 single point of a slab in our DFT code, 7 runs (36 to 76 atoms): 26 to 318 s each on 16 vCPUs (Intel Xeon)."]}